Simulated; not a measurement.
{"material": "amorphous Si₅₀Ti₅₀ oxide", "family": "optical oxide films and glasses", "design": {"base": "Ti", "second": "Si", "second_percent": 50, "third": null, "third_percent": 0, "fourth": null, "fourth_percent": 0}, "nominal_atomic_percent": {"O": 66.67, "Si": 16.67, "Ti": 16.67}, "method": "One cell of this glass, which learned potentials quenched from the melt and DFT then relaxed. One cell's values scatter about the glass's. Springs kept the hot anions from pairing. So fast a quench leaves more disorder than a real glass has, and the composition may really crystallise or unmix. VASP then calculated the cells in r²SCAN+rVV10 at one k-point, without spin. A cell counts as relaxed if no force is over 0.15 eV/Å. A learned potential proposes how the ions follow a strain or a field, and directions in which it slides are pinned. That can leave one cell's modulus a fifth too high. The moduli are Voigt's averages, an upper bound. Neighbours are counted within 1.32 times the cation's usual distance to its three nearest anions, and their means are over the cations. The mean bond length averages each kind of bond's median. The formation energy is from the elements' crystals and molecules, whose runs had their own cutoff and k-meshes, with no correction. The electrons' responses are plain r²SCAN's. The spectrum is of independent electrons on a finer mesh, with the empty bands raised by HSE06's shift. Tauc's line is fitted where α is 30,000 to 200,000 per cm, and no gap is given where it ends well below the cells' lowest transitions. The index is at 633 nm, from ε∞ in a finite field, with that spectrum's dispersion.", "check_against_measurements": {"summary": "Against measurements on dense films and bulk glasses of oxides and oxynitrides, this method's mean error, and its root-mean-square error in a change, were: density 1% low and 5% (45 cases); Young's modulus 18% low and 21% (29 cases); index 1% high and 3% (34 cases); dielectric constant κ 3% low and 37% (76 cases); Tauc gap 13% low and 23% (31 cases, and 1 with no value). Over amorphous materials of all sorts, they were 1% high and 2% for 50 bond lengths, and 1% high and 13% for 53 coordination numbers. No formation energy or thermal conductivity was compared.", "properties": {"density": {"bar": "met", "least_change_taken_as_resolved": "12%"}, "Young's modulus": {"bar": "missed, with an error in a change of 21% (23% among films), against a bar of 11% and 64% for predicting no change", "least_change_taken_as_resolved": "26%"}, "refractive index": {"bar": "missed, with an error in a change of 4.1% among films, against a bar of 3.5% and 19% for predicting no change", "least_change_taken_as_resolved": "7%"}, "dielectric constant κ": {"bar": "missed, with an error in a change of 37% (45% among films), against a bar of 15% and 90% for predicting no change", "least_change_taken_as_resolved": "57%"}, "Tauc gap": {"bar": "missed, with an error in a change of 23%, against a bar of 9% and 39% for predicting no change", "least_change_taken_as_resolved": "26%"}, "mean bond length": {"bar": "missed, with an error in a change of 2.7% among films, against a bar of 2% and 22% for predicting no change", "least_change_taken_as_resolved": "4%"}, "mean coordination number": {"bar": "missed, with an error in a change of 13% (15% among films), against a bar of 10% and 69% for predicting no change", "least_change_taken_as_resolved": "17%"}}}, "atoms_in_the_cell": {"O": 68, "Si": 17, "Ti": 17}, "density_g_per_cm3": 3.027, "youngs_modulus_gpa": 78.143, "mean_coordination": 4.559, "mean_bond_length_angstrom": 1.767, "formation_energy_ev_per_atom": -3.067, "static_dielectric_constant": 10.948, "refractive_index": 1.892, "tauc_gap_ev": 4.29, "bulk_modulus_gpa": 59.253, "shear_modulus_gpa": 30.52, "electronic_dielectric_constant": 3.441, "hse06_gap_between_levels_at_gamma_ev": 4.262, "failures": [], "structure_from_the_learned_potential": {"cubic_cell_side_angstrom": 10.93, "positions_angstrom": {"O": [[10.4, 7.479, 9.773], [9.705, 2.609, 3.997], [1.779, 10.55, 2.599], [1.097, 7.935, 4.587], [10.451, 10.38, 5.083], [2.642, 10.215, 4.946], [3.581, 1.688, 8.365], [4.578, 8.501, 0.363], [9.768, 6.324, 3.903], [5.548, 5.648, 4.754], [1.267, 4.464, 3.383], [8.332, 1.271, 10.005], [1.668, 2.697, 6.722], [10.061, 3.21, 10.497], [7.629, 0.288, 3.996], [4.369, 10.835, 10.018], [0.851, 8.937, 0.513], [1.327, 8.098, 7.857], [6.118, 8.262, 6.788], [1.045, 5.346, 5.921], [7.462, 9.207, 2.572], [1.662, 6.373, 10.801], [4.223, 5.966, 10.556], [10.428, 10.101, 8.273], [10.469, 9.41, 2.824], [3.713, 3.943, 7.177], [5.549, 6.537, 2.355], [10.92, 4.359, 8.257], [1.845, 10.902, 8.99], [8.065, 2.513, 1.695], [7.489, 4.209, 3.64], [4.028, 1.537, 5.849], [2.671, 5.86, 8.127], [8.144, 6.44, 1.836], [3.443, 7.682, 6.389], [3.283, 6.384, 3.579], [2.918, 4.065, 9.91], [10.658, 6.755, 1.443], [8.254, 5.968, 9.441], [6.093, 2.234, 10.784], [3.813, 3.857, 3.976], [4.763, 0.083, 3.056], [3.946, 10.153, 7.489], [6.266, 1.2, 7.667], [6.471, 6.96, 10.918], [6.602, 4.547, 0.837], [6.519, 10.491, 0.555], [9.083, 0.021, 1.486], [6.251, 2.555, 5.404], [5.582, 2.812, 2.529], [3.739, 7.982, 9.035], [8.422, 8.385, 8.15], [9.968, 7.427, 6.511], [9.74, 4.363, 2.205], [5.093, 8.373, 4.257], [5.723, 10.653, 5.532], [6.153, 8.765, 9.494], [7.658, 5.898, 6.708], [1.818, 1.832, 3.94], [5.913, 3.749, 8.686], [5.595, 6.212, 8.663], [0.097, 1.697, 1.793], [8.576, 8.823, 0.161], [2.983, 4.694, 1.557], [10.674, 1.755, 8.412], [8.4, 3.376, 8.435], [8.131, 8.752, 5.005], [10.845, 0.405, 10.622]], "Si": [[0.443, 7.395, 0.16], [7.9, 9.884, 1.164], [0.278, 0.355, 9.025], [2.818, 5.271, 0.085], [3.223, 2.401, 6.965], [8.679, 3.388, 3.016], [6.671, 6.073, 1.334], [4.865, 6.773, 3.813], [10.007, 3.179, 8.868], [5.364, 9.736, 10.633], [9.592, 5.986, 2.337], [3.43, 0.119, 8.725], [2.804, 7.454, 7.857], [2.832, 4.854, 3.178], [6.468, 2.979, 1.228], [4.985, 7.39, 10.005], [5.669, 1.249, 6.148]], "Ti": [[4.63, 9.031, 6.2], [7.248, 5.126, 8.27], [5.689, 3.825, 4.179], [7.821, 7.72, 6.506], [9.513, 1.706, 0.425], [10.496, 8.319, 8.123], [4.322, 4.74, 8.818], [8.955, 10.002, 4.012], [3.067, 0.507, 3.756], [0.468, 2.781, 3.241], [7.898, 7.765, 9.814], [1.57, 4.468, 7.337], [0.03, 6.655, 5.196], [0.276, 10.407, 1.429], [0.923, 9.663, 4.217], [6.947, 2.123, 9.132], [6.138, 10.091, 3.725]]}}, "structure_relaxed_by_dft": {"cubic_cell_side_angstrom": 10.928, "positions_angstrom": {"O": [[10.436, 7.444, 9.755], [9.68, 2.563, 4.016], [1.808, 10.576, 2.583], [1.114, 7.98, 4.562], [10.473, 10.429, 5.111], [2.674, 10.24, 4.943], [3.558, 1.701, 8.325], [4.543, 8.523, 0.356], [9.761, 6.364, 3.905], [5.547, 5.638, 4.771], [1.261, 4.442, 3.375], [8.345, 1.274, 10.011], [1.674, 2.717, 6.658], [10.073, 3.217, 10.493], [7.629, 0.319, 3.97], [4.362, 10.857, 9.998], [0.847, 8.911, 0.533], [1.33, 8.103, 7.806], [6.124, 8.246, 6.791], [1.059, 5.387, 5.868], [7.463, 9.212, 2.569], [1.673, 6.342, 10.828], [4.216, 5.96, 10.549], [10.397, 10.091, 8.306], [10.47, 9.464, 2.85], [3.725, 3.959, 7.148], [5.52, 6.522, 2.369], [10.927, 4.362, 8.225], [1.838, 10.89, 8.959], [8.061, 2.512, 1.701], [7.483, 4.215, 3.662], [4.045, 1.533, 5.82], [2.652, 5.842, 8.121], [8.122, 6.437, 1.847], [3.458, 7.664, 6.368], [3.267, 6.361, 3.609], [2.957, 4.04, 9.925], [10.639, 6.735, 1.441], [8.217, 5.961, 9.473], [6.094, 2.233, 10.786], [3.807, 3.825, 4.009], [4.78, 0.066, 3.043], [3.952, 10.154, 7.475], [6.267, 1.182, 7.675], [6.434, 6.971, 0.004], [6.582, 4.546, 0.847], [6.514, 10.488, 0.545], [9.084, 0.013, 1.455], [6.284, 2.538, 5.41], [5.578, 2.803, 2.548], [3.724, 7.969, 9.02], [8.406, 8.37, 8.149], [9.956, 7.459, 6.497], [9.722, 4.357, 2.247], [5.092, 8.36, 4.263], [5.749, 10.64, 5.526], [6.131, 8.772, 9.484], [7.677, 5.896, 6.719], [1.799, 1.814, 3.968], [5.92, 3.738, 8.676], [5.589, 6.206, 8.659], [0.082, 1.698, 1.819], [8.561, 8.795, 0.151], [3.022, 4.668, 1.581], [10.679, 1.758, 8.406], [8.402, 3.366, 8.441], [8.123, 8.8, 5.006], [10.868, 0.427, 10.634]], "Si": [[0.449, 7.366, 0.165], [7.897, 9.879, 1.149], [0.274, 0.354, 9.03], [2.834, 5.243, 0.111], [3.231, 2.418, 6.919], [8.663, 3.366, 3.045], [6.648, 6.073, 1.344], [4.849, 6.762, 3.835], [10.018, 3.185, 8.861], [5.345, 9.752, 10.622], [9.571, 5.983, 2.348], [3.421, 0.132, 8.699], [2.8, 7.435, 7.832], [2.832, 4.828, 3.201], [6.463, 2.976, 1.238], [4.959, 7.394, 10.013], [5.687, 1.236, 6.148]], "Ti": [[4.636, 9.027, 6.197], [7.262, 5.102, 8.268], [5.691, 3.814, 4.198], [7.823, 7.721, 6.494], [9.523, 1.714, 0.435], [10.497, 8.313, 8.126], [4.325, 4.736, 8.815], [8.969, 10.055, 4.039], [3.09, 0.531, 3.75], [0.453, 2.762, 3.266], [7.846, 7.765, 9.802], [1.564, 4.478, 7.28], [0.034, 6.71, 5.187], [0.308, 10.398, 1.431], [0.941, 9.713, 4.229], [6.952, 2.111, 9.137], [6.148, 10.075, 3.716]]}}, "run_times": ["melt and quench on the learned potential PET-MAD-S 1.6 (with VASP's single points, to correct its pressure), 6 runs (102 atoms): 4,018 to 7,160 s each on 4 vCPUs (AMD EPYC, Intel Xeon).", "r²SCAN+rVV10 relaxation in VASP, 6 runs (102 atoms): 560 to 3,394 s each on 16 vCPUs (AMD EPYC, Intel Xeon).", "r²SCAN response to a field in VASP, 4 runs (102 atoms): 904 to 2,586 s each on 16 vCPUs (AMD EPYC, Intel Xeon).", "r²SCAN+rVV10 force constants in VASP, 4 runs (102 atoms): 724 to 992 s each on 16 vCPUs (AMD EPYC, Intel Xeon).", "r²SCAN+rVV10 elastic constants in VASP, 6 runs (102 atoms): 1,266 to 1,731 s each on 16 vCPUs (AMD EPYC, Intel Xeon).", "HSE06 levels in VASP, 4 runs (102 atoms): 173 to 267 s each on 16 vCPUs (AMD EPYC).", "r²SCAN optical spectrum in VASP, 4 runs (102 atoms): 593 to 902 s each on 16 vCPUs (AMD EPYC, Intel Xeon).", "r²SCAN response to a field in VASP (again, by damped steps, as the Born charges had missed their sum rule), 2 runs (102 atoms): 1,893 to 3,681 s each on 16 vCPUs (AMD EPYC, Intel Xeon)."]}